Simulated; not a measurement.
{"formula": "KAgO", "space_group": "I4/mmm", "property": "relaxed structure and formation energy", "method": {"name": "r²SCAN", "program": "dft", "known_error": "On oxides and halides in our tests, it missed measured formation enthalpies by 0.07 eV per atom and volumes by 1% on average. Its competing phases and elements may have used one too. Put on one zero, their energies agreed within 0.13 meV per atom in nine of ten, but about one magnetic run in fifty ended in another state."}, "notes": ["A learned potential took the relaxation's first steps, and DFT finished it. No distortion of lower symmetry was looked for, except any that an order of spins or orbitals brings, so the crystal may be unstable against one.", "The hull is built from a list of measured and predicted phases of these elements, in the same method. Most of those were relaxed by a learned potential and then loosely by DFT, which in a few left the potential's cell as it was.", "In our tests the cohesive energies of 22 transition metals missed by 0.4 eV per atom on average, and a compound carries its elements' errors in proportion.", "The formation energy is relative to bcc K, fcc Ag and O₂ molecules.", "Our list of phases has no other structure of this formula, so none was compared.", "r²SCAN puts Cu's and Ag's filled d levels too high, so such a compound's gap is typically 0.8 to 1.5 eV too narrow, and can close."], "structure": {"cell": {"a": 9.837, "c": 5.447}, "sites": [["K", "8i", 0.3213, 0, 0], ["Ag", "8h", 0.3513, 0.3513, 0], ["O", "8j", 0.2049, 0.5, 0]], "relaxed_in": "r²SCAN", "before_relaxation": {"source": "a measured one from the Crystallography Open Database", "space_group": "I4/mmm", "cell": {"a": 9.925, "c": 5.458}, "sites": [["K", "8i", 0.3228, 0, 0], ["Ag", "8h", 0.3522, 0.3522, 0], ["O", "8j", 0.2056, 0.5, 0]]}}, "values": {"formation_energy_eV_per_atom": -0.888, "energy_above_hull_meV_per_atom": 0, "cohesive_energy_eV_per_atom": 3.07, "band_gap_eV": 1.9, "gap_is_direct": false, "least_direct_gap_eV": 2.02, "density_g_per_cm3": 4.11, "volume_Å3_per_atom": 21.96, "magnetic_order": "none", "dimensions_of_bonding": 3, "is_polar": false, "nearest_neighbours_Å": {"Ag–O": 2.05, "K–O": 2.67}, "neighbours": {"K": "4 O (2 at 2.67 and 2 at 2.74 Å) [KO₄, with angles of 94, 98 and 169°]", "Ag": "2 O at 2.05 Å (179° apart) and 2 Ag at 2.93 Å", "O": "2 Ag at 2.05 Å (91° apart) and 4 K (2 at 2.67 and 2 at 2.74 Å) [OAg₂K₄ octahedron, angles 82 to 94°]"}, "shortest_distances_of_other_pairs_Å": {"K–Ag": 3.47, "K–K": 3.52}, "lowest_mixture_of_other_formulas": [{"formula": "K3AgO3", "space_group": "P2_1/c", "share_of_atoms": 0.778, "formation_energy_eV_per_atom": -1.066, "structure_is_by_analogy": true}, {"formula": "Ag", "share_of_atoms": 0.222}], "energy_above_that_mixture_meV_per_atom": -58}, "measured": ["Measured at an unlisted temperature: a = 9.925 Å and c = 5.458 Å (Fischer et al., Zeitschrift für anorganische und allgemeine Chemie, 1990; COD 1509421). The relaxed volume is 2.0% smaller. In the measured cell, the relaxed fractional coordinates put every atom within 0.02 Å of its measured place.", "Measured on KAgO (tetragonal, I-4): density 4.04 g/cm³ (X-ray density).", "Measured: volume 22.40 Å³/atom (diffraction)."], "notes_on_the_results": {"notes": ["The relaxed crystal is itself among the listed phases, one from the Materials Project, and the Materials Project or the COD lists a sample in its space group.", "No moments survive from a start with parallel spins.", "The band gap is indirect, from the zone-boundary point k = (1, 0, 0) to Γ. The least direct gap lies at Γ. Here k is in the reciprocal axes of the conventional cell."]}, "run_times": {"relaxation_and_ground_state": ["r²SCAN single point, 2 runs (12 atoms): 13 s (45 k-points, spin-polarised) and 16 s (160 k-points) on 4 vCPUs (AMD EPYC).", "r²SCAN relaxation (12 atoms, 45 k-points, 5 steps): 14 s on 4 vCPUs (AMD EPYC).", "r²SCAN single point with band energies, 2 runs (12 atoms, 45 k-points): 10 s (bands at 11 k-points) and 12 s (bands at 40 k-points) on 4 vCPUs (AMD EPYC).", "Together these used 4.3 vCPU-minutes."]}}